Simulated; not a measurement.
{"what": "Modifying a surface, as before an etch: added N, on bare Mo(211)", "coverage": "4 N atoms in the cell, which is 4.1 per nm², or 1/2 for each (1×1) cell of the unreconstructed face", "series": "The coverage changes, through 1, 2, 4, 6, 8, 12 and 16 in the cell.", "method": "Plane-wave PAW DFT in our DFT code, with a smooth cutoff centred on 570 eV, a shifted 3×4 mesh, a dipole correction, and Gaussian smearing of 0.2 eV, extrapolated to zero. Slabs and gases were relaxed in r²SCAN+rVV10. RPBE and rev-vdW-DF2 are single points on the r²SCAN+rVV10 structures and lattice, and of those only rev-vdW-DF2 has dispersion. The cell keeps the untreated lattice, so a modified layer can be strained. Energies have no zero-point, thermal or spin–orbit terms, and none is a barrier. Each slab's energy had a search for lower electronic states, spin-polarised ones included. Each gas is the lowest of a few shapes, in each functional's own lowest spin, which needn't be the measured ground state.", "starting_surface": "Mo₆₄, over 96.8 Å². The slab was cut from the bulk crystal, with 8 atomic layers. The lowest 3 are held at the bulk's places.", "search": "Basin hopping with short anneals, on the learned potentials PET-MAD-XS and PET-MAD-S (1.6), which have no spin, tried 7,754 structures, with the added atoms on the surface, in its bonds and beneath it. From the lowest, 200 more were tried on another learned potential. The lowest structures at a lower coverage (repeated at other sites) were also tried here, first on a learned potential. The surface's own atoms could move, but none was added or lost. A structure didn't count if a molecule had come off, if two like added atoms had bonded, if one lay among the held atoms, or if it stood over 6 Å above the starting top. DFT calculated 8 of them and relaxed 6, with PET-MAD-S choosing the optimiser's steps. 12 others went uncalculated, for want of time. The lowest in this cell needn't be the real surface's form, nor one that it can reach.", "known_errors": "This kind's check against measurements passed for structures, and missed for energies and levels. In r²SCAN+rVV10, 25 bond lengths of adatoms on metals, Si and Ge were off by a mean 1.3% (0.03 Å), and the commonest site was right in all 30 layers, though for I on Ni(100) the lowest structure was a rebuilt one, and not the measured overlayer. It overbound H, O, Cl and I on metals by a mean 12% of the bond to the free atom (0.41 eV in 14 cases, against a mark of 8%), and by 28% in the four with a halogen. On those 14, rev-vdW-DF2 erred by 12% and RPBE by 5%. They take the lowest calculated coverage, which can be below the measured one. In r²SCAN+rVV10, eight changes of a work function, ionisation energy or electron affinity were off by a mean 38% (0.51 eV, against a mark of 25%), and 11 of 12 measured signs were right. The largest error was 87% (2.6 eV), for O on diamond, where the search found a rebuilt layer that the real surface needn't have. Against nine measured enthalpies of reactions among main-group gases, the bare electronic energies were off by a mean 2% (0.16 eV) in r²SCAN+rVV10, 8% in RPBE, 5% in rev-vdW-DF2 and 2% in HSE06. Against four of tungsten's fluorides, which also lack spin–orbit coupling, r²SCAN+rVV10 overbound by a mean 7% (0.9 eV). Removal energies haven't been checked against measurements, and aren't etch rates. They can jump by several eV between coverages, with how well the hole heals. Of about 1,600 whose remaining atoms another calculation also reached, a fifth were over 10% lower with the rest in its lowest known form. RPBE's removal energies can be far below the others'. In one test each on Si, TiN and HfO₂, relaxing the slabs in RPBE at its own volume raised them by 1, 5 and 19% (up to 0.65 eV), which closed under a fifth of that difference. A second search, twice as hard and from another seed, ended over 0.05 eV a cell above or below the first in 3 of 78 plain overlayers, and in 33 of 76 rebuilt layers. Those 33 differed by a median 3% of the mean reaction energy (0.04 eV), and four by over 10%. On the same structures and one k-point, VASP differed from our DFT code by a mean 0.7% in both 173 reaction energies (0.01 eV) and 100 removal energies (0.03 eV). Lower structures can still have been missed. A rebuilt layer's shift of levels depends on the structure that its search ended in, which all the methods share. In 76 such layers a second search moved it by a mean 22% (0.24 eV) in r²SCAN+rVV10, and by up to 2 eV, with a change of sign. It moved 78 plain overlayers' shifts by a mean 4%, and seven of those by 0.05 to 0.5 eV.", "doubts": ["Some of these results are doubtful; see the notes after them."], "lowest_structure_in_r²SCAN+rVV10": "Back bonds broken in the cell: 4. Added atoms that lie beneath a neighbour: 0. Atoms other than H, N, O, S and halogens that lie over 1.2 Å from the starting places that they best match: 1 Mo (up to 4.4 Å). New bonds among the surface's own atoms: 2 Mo–Mo. A structure with no broken back bond, and no added atom beneath a neighbour, is within 0.01 eV for each added atom, which is too near to rank.", "reaction_energies_eV (negative is downhill)": [{"reaction": "1/2 N₂(g) → N(surface)", "mean_from_the_starting_surface": {"r²SCAN+rVV10": -1.68, "RPBE": -1.18, "rev-vdW-DF2": -1.58}, "methods_on_its_sign": "they agree", "mean_from_2_to_4_in_the_cell": {"r²SCAN+rVV10": -1.71, "RPBE": -1.25, "rev-vdW-DF2": -1.58}}, {"reaction": "N(g) → N(surface)", "mean_from_the_starting_surface": {"r²SCAN+rVV10": -6.47, "RPBE": -6.24, "rev-vdW-DF2": -6.74}, "methods_on_its_sign": "they agree"}, {"reaction": "NH₃(g) → N(surface) + 3/2 H₂(g)", "mean_from_the_starting_surface": {"r²SCAN+rVV10": -0.69, "RPBE": -0.37, "rev-vdW-DF2": -0.74}, "methods_on_its_sign": "they agree"}], "taking_off_an_atom": {"about": "The energy to take one atom of the surface into the gas, alone or with ligands from within 5 Å. PET-MAD-S ranked up to 12 unlike atoms that have enough within that reach, mostly with only their own and the nearest others, and DFT relaxed what the easiest of those left behind. That had no further search, so each value is an upper bound on its reaction's energy in this cell. A lone atom was taken from a modified site. Bonds and moves are net changes, since a like atom can drop into the hole. Only these products were tried.", "from_this_surface": [{"leaves_as": "Mo(g)", "its_unpaired_electrons_in_r²SCAN+rVV10": 6, "energy_eV": {"r²SCAN+rVV10": 6.69, "RPBE": 6.37, "rev-vdW-DF2": 7.42}, "methods_on_the_sign": "they agree", "bonds_cut": {"Mo–Mo": 4, "Mo–N": 2}, "net_bonds_gained_by_the_rest": {"Mo–N": 1}, "atoms_tried": 10, "largest_move_of_the_rest_Å": 1.01, "doubts": ["Some of these results are doubtful; see the notes after them."], "notes_on_the_results": {"doubts": ["It's magnetic in r²SCAN+rVV10 (0.9 μB over all atoms) but hardly or not at all in RPBE, so that may be r²SCAN's known excess of magnetism."]}}], "from_the_starting_surface": [{"leaves_as": "Mo(g)", "its_unpaired_electrons_in_r²SCAN+rVV10": 6, "energy_eV": {"r²SCAN+rVV10": 7.0, "RPBE": 6.47, "rev-vdW-DF2": 7.65}, "methods_on_the_sign": "they agree", "bonds_cut": {"Mo–Mo": 5}, "atoms_tried": 3, "largest_move_of_the_rest_Å": 0.06, "doubts": ["Some of these results are doubtful; see the notes after them."], "notes_on_the_results": {"doubts": ["It's magnetic in r²SCAN+rVV10 (1.6 μB over all atoms) but hardly or not at all in RPBE, so that may be r²SCAN's known excess of magnetism.", "In r²SCAN+rVV10 the program warned of: unconfirmed state.", "In RPBE the program warned of: unconfirmed state.", "In rev-vdW-DF2 the program warned of: unconfirmed state."]}}]}, "the_modified_layer": {"about": "All in r²SCAN+rVV10, as means over each group. For the surface's own atoms, two numbers are the values before and after the modification. Bonds are judged by distance. A back bond joins two of the starting surface's atoms, other than H and terminal groups, and counts as broken once it's 25% longer or another atom has gone into it. ICOHP (more negative for a stronger covalent bond, and not a bond energy) and the bond order ICOBI come from our DFT code's own, still provisional projection, and compare only between bonds of the same elements. Bader's charges are left out where their basins are in doubt. Löwdin's depend on the projection, and show only trends.", "added_atoms": [{"atoms": "2 N, bonded to 4 Mo", "height_over_those_Å": 0.86, "Bader_charge_e": -1.39, "Löwdin_charge_e": -0.73, "N–Mo": {"length_Å": 2.066, "range_Å": [1.98, 2.21], "ICOHP_eV": -4.29, "ICOBI": 0.63}}, {"atoms": "2 N, bonded to 3 Mo", "height_over_those_Å": 1.02, "Bader_charge_e": -1.3, "Löwdin_charge_e": -0.71, "N–Mo": {"length_Å": 1.989, "range_Å": [1.9, 2.12], "ICOHP_eV": -5.34, "ICOBI": 0.82}}], "lowest_and_highest_added_atom_over_the_starting_top_Å": [0.39, 1.59], "mean_distance_to_the_nearest_like_added_atom_Å": {"N": 3.47}, "the_surface's_atoms": [{"atoms": "6 Mo, bonded to 1 N of the added atoms", "rise_Å": 0.03, "Bader_charge_e": [-0.02, 0.33], "change_of_Löwdin_charge_e": 0.2, "back_bonds_an_atom": {"before": 6.3, "kept": 6.2, "broken": 0.2, "new": {"Mo": 0.8}}, "kept_back_bonds": {"to": "Mo", "length_Å": [2.69, 2.738], "ICOHP_eV": [-2.24, -1.99], "ICOBI": [0.604, 0.512]}}, {"atoms": "4 Mo, bonded to 2 N of the added atoms", "rise_Å": 0.4, "Bader_charge_e": [-0.16, 0.73], "change_of_Löwdin_charge_e": 0.46, "back_bonds_an_atom": {"before": 5.0, "kept": 4.0, "broken": 1.0, "new": {"Mo": 1.8}}, "kept_back_bonds": {"to": "Mo", "length_Å": [2.649, 2.74], "ICOHP_eV": [-2.56, -1.78], "ICOBI": [0.733, 0.482]}}], "broken_back_bonds_in_the_cell": 4, "the_cell's_net_and_summed_absolute_moments_μB": {"before": [0.0, 1.5], "after": [-0.99, 1.1], "note": "1.1 of that last sum lies on the held atoms at the slab's back, and not in the modified layer."}}, "levels_eV": {"work_function_before_and_after": {"r²SCAN+rVV10": [4.2, 4.37], "RPBE": [3.93, 4.15], "rev-vdW-DF2": [4.35, 4.59]}, "its_change": {"r²SCAN+rVV10": 0.17, "RPBE": 0.22, "rev-vdW-DF2": 0.24}}, "other_structures": {"others_that_r²SCAN+rVV10_relaxed_to_within_0.01_to_0.2_eV_a_cell": 4, "some_with_other_sites_or_bonds (which needn't be the next lowest)": [{"r²SCAN+rVV10_energy_above_this_one_eV_a_cell": 0.01, "added_atoms": "2 N bonded to 3 Mo; 2 N bonded to 4 Mo. Broken bonds of the surface's own: 0."}, {"r²SCAN+rVV10_energy_above_this_one_eV_a_cell": 0.24, "added_atoms": "3 N bonded to 4 Mo; 1 N bonded to 3 Mo. Broken bonds of the surface's own: 0."}]}, "structure": {"about": "Relaxed in r²SCAN+rVV10, in Cartesian Å, and without its 32 deepest atoms.", "cell": [[10.891, 0.0, 0.0], [0.0, 8.893, 0.0], [0.0, 0.0, 28.0]], "added": ["N 7.58 3.95 12.38", "N 9.97 1.26 11.72", "N 2.07 7.87 11.47", "N 8.83 6.66 11.17"], "others": ["Mo 8.24 2.21 12.01", "Mo 0.66 0.24 10.98", "Mo 6.28 4.30 10.94", "Mo 8.90 4.67 10.88", "Mo 8.91 8.61 10.87", "Mo 6.27 0.08 10.84", "Mo 3.64 8.86 10.79", "Mo 3.61 4.42 10.75", "Mo 1.86 6.77 9.79", "Mo 10.02 2.28 9.77", "Mo 7.18 6.61 9.75", "Mo 4.58 6.61 9.69", "Mo 7.25 2.19 9.69", "Mo 4.53 2.24 9.67", "Mo 1.86 2.19 9.64", "Mo 10.15 6.68 9.56", "Mo 0.08 4.44 8.51", "Mo 8.19 4.46 8.44", "Mo 2.75 4.44 8.43", "Mo 0.03 0.02 8.42", "Mo 2.76 8.87 8.41", "Mo 5.50 0.00 8.39", "Mo 8.22 0.00 8.39", "Mo 5.49 4.42 8.35", "Mo 9.10 2.24 7.17", "Mo 0.93 2.22 7.16", "Mo 3.64 6.66 7.15", "Mo 9.09 6.67 7.15", "Mo 6.37 6.67 7.15", "Mo 0.96 6.67 7.12", "Mo 3.65 2.22 7.12", "Mo 6.37 2.23 7.11"]}, "notes_on_the_results": {"doubts": ["It's magnetic in r²SCAN+rVV10 (1.1 μB over all atoms) but hardly or not at all in RPBE, so that may be r²SCAN's known excess of magnetism.", "Of the starting surface: It's magnetic in r²SCAN+rVV10 (1.5 μB over all atoms) but hardly or not at all in RPBE, so that may be r²SCAN's known excess of magnetism."]}, "run_times": ["r²SCAN+rVV10 relaxation of the starting surface in our DFT code, with other functionals' single points (64 atoms): 2,673 s on 32 vCPUs (AMD EPYC).", "r²SCAN+rVV10 relaxations of a gas in our DFT code, with other functionals' single points, 5 runs (1 to 4 atoms): 29 to 924 s each on 8 vCPUs (AMD EPYC, Intel Xeon).", "relaxations with the treatment undone, on the learned potential PET-MAD-S (1.6): 16 s on 32 vCPUs (AMD EPYC).", "r²SCAN+rVV10 relaxations of the surfaces that products leave behind, in our DFT code, with other functionals' single points, 2 runs (63 to 67 atoms): 2,198 to 4,371 s each on 32 vCPUs (AMD EPYC, Intel Xeon).", "basin hopping on the learned potentials PET-MAD-XS and PET-MAD-S (1.6), 2 runs (68 atoms): 457 to 729 s each on 16 vCPUs (Intel Xeon).", "random changes to structures, with no calculation: 8 s on 4 vCPUs (AMD EPYC).", "relaxations with a learned potential, and not DFT, 2 runs (68 atoms): 1 to 14 s each on one shared H100.", "r²SCAN+rVV10 relaxations of a coverage's candidates in our DFT code, with other functionals' single points, 2 runs (68 atoms): 5,409 to 19,426 s each on 32 vCPUs (Intel Xeon)."]}